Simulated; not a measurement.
{"formula": "KEr(SeO4)2", "space_group": "P-3", "property": "orbital make-up of the electronic states", "method": {"name": "r²SCAN, with Löwdin's projections of the states", "program": "our DFT code", "known_error": "In our tests on 61 crystals, our DFT code and VASP agreed within 0.05 eV on a centre and 1 point on a share nine times in ten, but another choice of orbitals often changes a share by 10 to 60% of itself, and typically moves a centre by 0.1 eV, or by 0.3 for an early metal's d and 0.7 for a metal's p."}, "notes": ["Our DFT code projects the states on free atoms' orbitals, made orthogonal by Löwdin's method, and our own script averages over energy, so counts and shares are approximate.", "A shell's centre is the mean energy of the middle 80% of its filled states, over all its element's atoms, and its marks are the means around their 10% and 90% points. Its count includes its share of the bonds, so a formally empty shell has one too.", "What a shell has below the lowest energy that is counted, as in the 2s bands of N, O and F, is left out, so its count can be short.", "Energies are from the valence-band top, and states are counted down to −12 eV, or −17 for K 3p. A shell may have gaps between its marks, so its centre is a mean and needn't be a level. Weight in a distant band can pull a mark far out, and the centre too.", "The shares of the highest filled and the lowest empty state are means over any states that are degenerate with them. Those within 0.3 eV can differ, since a flatter band nearby can outweigh that state.", "The d shell of Er is wide enough to take in part of the neighbours' states, so its weight in the filled states can be too high.", "These states are calculated without spin–orbit coupling, which would split Se 4p.", "The remaining notes are on the crystal's structure and ground state.", "Er is calculated as trivalent, with its 4f electrons held in the core, so their moment and levels are left out. Its PAW file is pslibrary's, regenerated with an added f projector that was set by agreement with VASP.", "The gap in r²SCAN is usually too narrow, but the 4f levels that are left out, above all Pr's and Tb's, can really lie inside a wide gap, and make the real one narrower still."], "caution": "Some of these results are doubtful; see the notes after them.", "values": {"filled_shells": {"K 3p": {"electrons_per_atom": 6.0, "centre_eV": -10.72, "lower_mark_eV": -10.8, "upper_mark_eV": -10.7}, "Er 5d": {"electrons_per_atom": 1.2, "centre_eV": -3.26, "lower_mark_eV": -7.5, "upper_mark_eV": -1.0}, "Se 4p": {"electrons_per_atom": 1.4, "centre_eV": -5.15, "lower_mark_eV": -5.8, "upper_mark_eV": -3.3}, "O 2p": {"electrons_per_atom": 4.9, "centre_eV": -1.96, "lower_mark_eV": -5.7, "upper_mark_eV": -0.3}}, "shares_within_0.3_eV_of_the_valence_band_top_percent": {"O 2p": 97, "Er 5d": 1, "Se 4p": 1, "the rest": 2}, "shares_within_0.3_eV_of_the_conduction_band_bottom_percent": {"O 2p": 28, "Se 4p": 1, "Er 5d": 1, "the rest": 70}, "shares_of_the_highest_filled_state_percent": {"O 2p": 98, "the rest": 1}, "shares_of_the_lowest_empty_state_percent": {"O 2p": 25, "Se 4p": 1, "the rest": 74}}, "structure": {"cell": {"a": 5.403, "c": 7.873}, "sites": [["K", "1a", 0, 0, 0], ["Er", "1b", 0, 0, 0.5], ["Se", "2d", "1/3", "2/3", 0.2506], ["O", "2d", "1/3", "2/3", 0.046], ["O", "6g", 0.0865, 0.3536, 0.325]], "relaxed_in": "r²SCAN", "starting_structure": "a calculated one from the Alexandria database"}, "ground_state": {"method": "r²SCAN", "program": "our DFT code", "energy_above_hull_meV_per_atom": 0, "magnetic_order_without_4f_moments": "none"}, "notes_on_the_results": {"notes": ["The highest energy at which K 3p holds most of the states is −10.64 eV, and the next band begins 1.00 eV above that.", "The rest of the states lies in shells that aren't named, such as most elements' outer s, or in no orbital, as between the atoms. At the conduction-band bottom it is so large that the named shells are a poor description. Most metals' empty p shells aren't projected on, so their neighbours' counts and shares take in part of that weight."]}, "run_times": {"this_property": ["Our DFT code, r²SCAN single point with density of states (12 atoms, 144 k-points, 1,008-point k-mesh for the density of states): 10 s on 16 vCPUs (AMD EPYC)."]}}